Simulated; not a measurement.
{"formula": "Cu3GaAl2Se6", "space_group": "C2", "property": "doping limits", "method": {"name": "r²SCAN supercells of the charged native defects, at one k-point, corrected for their size, and set against HSE06's band edges", "program": "VASP 6.6.1, with our DFT code for the band edges and the permittivity, and pydefect 0.10.1 for the correction", "known_error": "Where two crystals' limits differed by 0.75 eV or more, the one with the lower value had reached the higher measured carrier density in 26 of 26 p-type pairs, mostly against three oxides, and 36 of 47 n-type ones, and in wide gaps the limits can be too hopeful by 0.7 eV or more."}, "notes": ["A limit is the Fermi level at which the first of these native defects costs nothing, and says nothing of whether a dopant dissolves or is shallow.", "The remaining notes are on the crystal's structure and ground state.", "r²SCAN puts Cu's and Ag's filled d levels too high, so such a compound's gap is typically 0.6 to 1.1 eV too narrow, and can close."], "values": {"host_band_gap_eV": 1.91, "p_type_limit_above_valence_band_eV": -0.23, "n_type_limit_below_conduction_band_eV": 0.86, "growth_for_these_limits": "the best for each doping"}, "structure": {"cell": {"a": 7.919, "b": 11.061, "c": 12.521, "beta": 108.43}, "sites": [["Cu", "2a", 0, 0, 0], ["Cu", "2b", 0, 0.2517, 0.5], ["Cu", "4c", 0.1665, 0.5008, 0.3336], ["Cu", "4c", 0.1666, 0.75, 0.8328], ["Ga", "4c", 0.1668, 0.2505, 0.8337], ["Al", "2a", 0, 0.5005, 0], ["Al", "2b", 0, 0.7507, 0.5], ["Al", "4c", 0.1669, 1.0006, 0.3334], ["Se", "4c", 0.0822, 0.6245, 0.1665], ["Se", "4c", 0.0814, 0.8758, 0.6656], ["Se", "4c", 0.0834, 0.3765, 0.6662], ["Se", "4c", 0.0845, 0.1244, 0.1669], ["Se", "4c", 0.25, 0.3762, 0.0013], ["Se", "4c", 0.2495, 0.626, 0.5011]], "relaxed_in": "r²SCAN", "starting_structure": "a guess, made by putting other elements into another crystal's structure, and relaxing or resizing it with learned potentials"}, "ground_state": {"method": "r²SCAN", "program": "our DFT code", "energy_above_hull_meV_per_atom": 1, "magnetic_order": "none"}, "notes_on_the_results": {"notes": ["The limits are from vacancies of Cu, Ga, Al and Se; interstitial Cu, Ga, Al and Se; the antisites Se on Cu, Se on Ga, Se on Al, Cu on Se, Ga on Se, Ga on Cu, Al on Se, Al on Cu, Cu on Ga, Cu on Al and Ga on Al. Of the sites of Cu and Se, only three each were calculated. Net charges are in brackets, with any spin. With its electrons paired, each is taken at its usual charges, or, if it has none, at growing charges of both signs, up to one that is too great for it, and beyond 4 only as far as its ions' full charges lead. Unpaired electrons are tried where one of those states has a level for them. A listed state needn't be the defect's stable one anywhere in the gap, and at a high charge may include carriers that the host traps beside it. The supercell has 72 atoms, and its images lie 11.1 Å apart. There, at one mean-value k-point, away from Γ, VASP relaxed 161 defect structures with PBEsol, and then, with r²SCAN, each defect's best at each charge that it held. A relaxation stops, often at its first step in the second functional, once it is predicted to gain under 4 meV more in the first or 8 meV in the second, and that gain is counted. One that runs out of steps may have up to 50 meV left. The size correction (after Kumagai and Oba) uses a static permittivity of 9.6 to 10.1 by axis.", "Aligned by the mean electrostatic potential, HSE06's valence-band top lies 0.66 eV below r²SCAN's, and its conduction-band bottom 0.14 eV above r²SCAN's, whose gap is 1.12 eV with the supercell's settings. The chemical potentials are bounded by the crystal's competing phases, calculated in our DFT code with r²SCAN at 0 K. Any lower form of its own formula is ignored.", "p-type limit: −0.23 eV, counted from the valence-band top into the gap, and so inside the band. Only with the Fermi level there would Ga on Cu (2+) and Al on Cu (2+) cost nothing. By HSE06's edges that is too near the edge to tell whether p-type doping is hindered. This is in the growth that favours p-type doping most, with chemical potentials, counted from the elements at 0 K, of −0.48 eV for Cu, −1.82 eV for Ga, −2.53 eV for Al and 0.00 eV for Se, in equilibrium with elemental Se, solid CuAlSe₂ from the Materials Project, solid CuGaSe₂ from the Materials Project and solid Cu₂GaSe₃ from OQMD. The limit depends on how stable solid Cu₂GaSe₃ really is, for which only a predicted structure was used.", "In that growth, with the Fermi level at the valence-band top, the formation energies, in the order in which the donors would pin it, are 0.46 eV for Ga on Cu (2+), 0.46 eV for Al on Cu (2+), 0.98 eV for interstitial Cu (+), 2.96 eV for interstitial Al (3+), 1.02 eV for Se on Al (+), 1.03 eV for Se on Ga (+), 2.42 eV for the Se vacancy (2+), 4.44 eV for interstitial Ga (3+), 1.53 eV for Se on Cu (+), 1.69 eV for Ga on Cu (+, spin 1/2), 3.85 eV for interstitial Al (2+, spin 1/2), 3.99 eV for interstitial Ga (2+, spin 1/2), 6.77 eV for Al on Se (3+), 3.14 eV for Cu on Se (+), 3.48 eV for the Se vacancy (+, spin 1/2), 3.84 eV for interstitial Ga (+), 4.15 eV for Ga on Se (+) and 5.26 eV for Al on Se (+). Where a defect costs more at a greater charge, by these energies it never takes that charge with the Fermi level in the gap. Ga on Cu (2+) has 4 Se at 2.43 Å, where Cu had 4 Se at 2.41 Å.", "n-type limit: 0.86 eV, counted from the conduction-band bottom into the gap. With the Fermi level there, the Cu vacancy (−) and Cu on Al (−, spin 1/2) cost nothing. This is in the growth that favours n-type doping most, with chemical potentials, counted from the elements at 0 K, of 0.00 eV for Cu, −1.29 eV for Ga, −2.00 eV for Al and −0.50 eV for Se, in equilibrium with elemental Cu, solid CuAlSe₂ from the Materials Project and solid CuGaSe₂ from the Materials Project.", "In that growth, with the Fermi level at the conduction-band bottom, the formation energies, in the order in which the acceptors would pin it, are −0.86 eV for the Cu vacancy (−), −0.86 eV for Cu on Al (−, spin 1/2), −0.82 eV for Cu on Ga (−, spin 1/2), −1.46 eV for Cu on Al (2−), −1.41 eV for Cu on Ga (2−), −0.92 eV for the Al vacancy (3−), −0.83 eV for the Ga vacancy (3−), 0.14 eV for the Al vacancy (2−, spin 1/2), 0.22 eV for the Ga vacancy (2−, spin 1/2), 1.88 eV for the Se vacancy (2−), 3.35 eV for Cu on Se (3−), 2.97 eV for interstitial Se (2−), 4.69 eV for Ga on Se (3−), 4.98 eV for Al on Se (3−), 3.70 eV for Ga on Se (2−, spin 1/2), 2.04 eV for the Se vacancy (−, spin 1/2), 4.94 eV for Al on Se (2−, spin 1/2), 2.60 eV for Cu on Se (−), 3.20 eV for interstitial Se (−, spin 1/2), 3.52 eV for Ga on Se (−) and 4.74 eV for Al on Se (−). Where a defect costs more at a greater charge, by these energies it never takes that charge with the Fermi level in the gap. Around the Cu vacancy (−), its 4 nearest Se (at first 2.42 Å away) move about 0.1 Å inwards.", "Se on Cu (3+), Se on Cu (2+), Se on Ga (3+), Se on Ga (2+), Se on Al (3+), Se on Al (2+), Cu on Se (3+), Cu on Se (2+), Ga on Se (3+), Ga on Se (5+), Ga on Se (2+), Ga on Se (4+), Al on Se (5+), Al on Se (2+) and Al on Se (4+) are left out, since each doesn't hold that charge here, and takes electrons from the valence band or from distant atoms. Cu on Se (2−), Ga on Al (2−) and Ga on Al (−) are left out, since each doesn't hold that charge here, and gives electrons to the conduction band or to distant atoms. Whether a defect holds a charge was tested only in PBEsol or r²SCAN, so a state that is left out might be held with the Fermi level between r²SCAN's band edge and HSE06's. The p-type limit lies beyond r²SCAN's own band edge, so such a state could pin the Fermi level sooner. A hole or an electron in a wide orbital that is made of a band's own states is taken to move with that band's edge from r²SCAN to HSE06. The formation energies above include that change, which is 1.31 eV for interstitial Ga (3+), 0.66 eV for interstitial Ga (2+, spin 1/2), 1.31 eV for Al on Se (3+), 0.66 eV for the Ga vacancy (2−, spin 1/2), 0.66 eV for the Al vacancy (2−, spin 1/2) and 0.27 eV for Ga on Se (3−)."]}, "run_times": {"this_property": ["Our DFT code, r²SCAN single point (24 atoms, 24 k-points): 23 s on 4 vCPUs (AMD EPYC).", "Our DFT code, HSE06 single point with band energies (24 atoms, 45 k-points, bands at 1 k-point): 8.0 min on 32 vCPUs (AMD EPYC).", "Our DFT code, r²SCAN single point with band energies (24 atoms, 45 k-points, bands at 4 k-points): 18 s on 16 vCPUs (AMD EPYC).", "Our DFT code, r²SCAN DFPT Γ-point phonons, permittivity and Born charges with their ground state (24 atoms, 45 k-points, 192-point k-mesh for the density and further k-points of its own for the field's response): 12 min on 16 vCPUs (AMD EPYC).", "pydefect, finite-size charge corrections, 203 runs: 2 to 5 s each on 4 vCPUs, summing to 11 min.", "Its runs, timed or not, include those on the perfect crystal, and any on an element, but not those behind its hull of competing phases."]}}